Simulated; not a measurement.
{"formula": "Zr4CrZn3", "space_group": "P4/mmm", "property": "magnetic moments under pressure", "method": {"name": "r²SCAN, from cells of slightly less and more volume with the shape and atoms relaxed, at 0 K", "program": "dft", "known_error": "In our tests of r²SCAN on three strongly magnetic metals, the net moment's fall with pressure was within 12% of the measured one in two of them, but three times too small in YFe₂, and in 29 crystals whose d ln m/d ln V was 1 or more, another meta-GGA found no magnetic order in half, and typically differed by a factor of two in the rest."}, "notes": ["The remaining notes are on the crystal's structure and ground state.", "r²SCAN puts the magnetic metals Cr, Fe and Co too low in energy beside many of their compounds, so one that has been made can seem unstable, most of all where that element is among its competing phases.", "r²SCAN can give a metal moments that are too large, or that the real one lacks, and can choose the wrong order."], "caution": "The crystal's structure or ground state is in some doubt; see the notes after the results.", "values": {"log_moment_slope_with_log_volume": 2.82, "hydrostatic_bulk_modulus_GPa": 107}, "structure": {"cell": {"a": 3.297, "c": 13.49}, "sites": [["Zr", "2g", 0, 0, 0.1236], ["Zr", "2g", 0, 0, 0.3748], ["Cr", "1c", 0.5, 0.5, 0], ["Zn", "1d", 0.5, 0.5, 0.5], ["Zn", "2h", 0.5, 0.5, 0.2506]], "relaxed_in": "r²SCAN", "starting_structure": "a calculated one from the Alexandria database"}, "ground_state": {"method": "r²SCAN", "program": "dft", "energy_above_hull_meV_per_atom": 55, "magnetic_order": "ferromagnetic", "kind_of_order_is_decided_in_this_method": false}, "notes_on_the_results": {"notes": ["With 2% less and more volume (steps of 0.02 in ln V), and the shape and atoms relaxed, in the same magnetic order, the pressure changes by +2.24 and −2.05 GPa, which is a bulk modulus of 107 GPa. Each 1% of volume changes a by 0.31% and c by 0.39%.", "The integral of the spin density's size, which is 0.46 μB per atom, changes by −5.53% when squeezed and by +5.76% when stretched, so d ln m/d ln V is 2.82. The net moment changes by −0.014 and +0.009 μB per formula unit.", "The remaining notes are on the crystal's structure and ground state.", "The magnetic order is undecided, since the lowest states are too close to rank with confidence."]}, "run_times": {"this_property": ["r²SCAN relaxation in a fixed cell, 5 runs (8 atoms, 676 k-points, spin-polarised): from 9 s (2 steps) to 25 s (3 steps) on 16 vCPUs, summing to 78 s."]}}